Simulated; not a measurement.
{"formula": "ZrZn2", "space_group": "Fd-3m", "property": "sound speeds, the Debye temperature, and rough estimates of the thermal conductivity", "method": {"name": "Christoffel's equation for sound, starting from the crystal as relaxed in revPBE+D3", "program": "dft", "run_in": "revPBE+D3", "by_quantity": ["Debye temperature, longitudinal speed of sound, transverse speed of sound: revPBE+D3, from the elastic constants"], "in_general": "The elastic constants, from strained cells in the ground state's own method, give the speeds and the Debye temperature. Cahill's model gives the conductivity of a glass, and Slack's formula a rough one for the crystal, with no scattering calculated and the anharmonicity guessed from Poisson's ratio. In our test on 51 measured crystals, with r²SCAN's elastic constants, Slack's was typically off by a factor of 2.6, either way. The ground state's own program gives the stresses. Our own scripts fit the elastic constants to them, and apply the published formulas."}, "values": {"longitudinal_sound_speed_of_a_polycrystal_in_km/s": 5.35, "shear_sound_speed_of_a_polycrystal_in_km/s": 3.13, "Debye_mean_of_the_sound_speeds_in_km/s": 3.47, "highest_sound_speed_in_any_direction_in_km/s": 5.38, "lowest_sound_speed_in_any_direction_in_km/s": 3.07, "acoustic_impedance_of_a_polycrystal_in_MRayl": 41.4, "Debye_temperature_from_the_elastic_constants_in_K": 412, "least_lattice_thermal_conductivity_at_300_K_by_Cahill's_model_in_W/(m_K)": 0.91, "lattice_thermal_conductivity_at_300_K_by_Slack's_formula_in_W/(m_K)": null}, "structure": {"origin_choice": 2, "cell": {"a": 7.246}, "sites": [["Zr", "8a", 0.125, 0.125, 0.125], ["Zn", "16d", 0.5, 0.5, 0.5]], "relaxed_in": "revPBE+D3", "starting_structure": "a measured one from the Crystallography Open Database"}, "notes_on_the_results": {"notes": ["Sound, from the elastic constants by the DFT code's revPBE+D3: in a polycrystal 5.35 km/s lengthwise and 3.13 in shear, from a bulk modulus of 120 GPa, a shear modulus of 76.0 GPa and a density of 7.75 g/cm³. Its acoustic impedance is 41.4 MRayl.", "The three waves' speeds in km/s are 5.30, 3.17 and 3.17 along a. Over all directions they range from 3.07 to 5.38.", "Debye temperature: 412 K, from a mean speed of 3.47 km/s, which is over the single crystal's directions and weights the slowest waves most.", "Cahill's model gives 0.91 W/(m K) at 300 K for the conductivity that its lattice would have as a glass, which is roughly the least that it could have.", "In revPBE+D3 it is a metal, whose electrons carry and scatter heat, so Slack's estimate is left out."]}, "run_times": {"this_calculation": ["revPBE+D3 relaxation in a fixed cell for the elastic constants, 3 runs (6 atoms, 13×13×13 k-mesh, spin-polarised): from 6 s (1 step) to 31 s (3 steps) on 16 vCPUs, summing to 67 s."]}}